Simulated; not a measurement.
{"subject": "Diffusion of one Ru adatom on Cu(100) with Cr in a quarter of its top layer", "series": ["Adatoms on Cu(100) with Cr in a quarter of its top layer, in which the adatom changes", "Ru adatoms on Cu(100), with a solute in a quarter of its top layer, in which the solute changes"], "substrate": "The cell has Cr₄Cu₇₆ and one adatom, in 10.08 × 10.08 Å at 90°, and is 22.6 Å high. It was cut from the fcc crystal (a = 3.564 Å in PBEsol), with close-packed rows along x, and its lowest 32 atoms are held. The added element's arrangement is a chosen model, p(2×2), and wasn't compared with others, such as mixed, clustered or misfitted ones. In PBEsol the slab's moments of over 0.3 μB are of both signs. The clean slab was relaxed in each semilocal method, also from one random shake, which found nothing lower by over 0.02 eV. No other reconstruction was tried, whatever the real face does.", "method": {"PBEsol": "Plane-wave PAW in the DFT code, with a cutoff of 420 eV (the middle of a smooth one), 3 × 3 k-points centred on Γ, Gaussian smearing of 0.15 eV extrapolated to zero, and a dipole correction. Spin is collinear, with a free moment. Each site and saddle is converged to 0.03 eV/Å on DFT's own forces, and each saddle's DFT curvature along its path is negative or nearly zero, unless a doubt says otherwise. Forces had an SCF tolerance of 1e-6 eV an atom, which is looser than the default. Each energy had the default, and the program's search for lower electronic states. In a magnetic slab that search keeps the order of the slab's moments.", "r²SCAN+rVV10": "Converged in the same way at its own lattice constant (-0.1%), with a cutoff of 510 eV. Its points began at PBEsol's, and it had no search of its own for other sites or paths.", "RPBE": "Converged in the same way at its own lattice constant (+3.1%), with a cutoff of 420 eV. Its points began at PBEsol's, and it had no search of its own for other sites or paths.", "search": "The learned potential PET-OMat-S v1.0.0, corrected to this case's 77 PBEsol points, proposed the structures. From 15 unlike places it found 2 sites and traced 5 paths between sites, and 6 exchanges with one surface atom, of which DFT followed the lowest if it came within about 0.6 eV of the hops. Every energy here is DFT's, but which sites a saddle joins, and the stability of each point in other directions, rest on that corrected potential.", "left_out": "The energies have no zero-point or thermal part, and no spin–orbit coupling. The cell is neutral, and the surface has no defects but those named."}, "known_errors": ["No measurement on a strained, capped, alloyed or partly covered metal was compared. Against 87 measured barriers on flat faces, mostly of metals, r²SCAN+rVV10's median error is 26% (0.08 eV), more often too high than too low, which misses our mark of 20%. Between cases that share an adatom or a substrate and differ by over 0.1 eV, it has the right order in 169 of 186 pairs, with a mean error of 47% of the mean difference. The measurements have errors too, and those of different laboratories sometimes differ severalfold. On the 67 that all three have, the median errors are 25% in r²SCAN+rVV10, 26% in PBEsol and 19% in RPBE.", "Against 26 measured adsorption energies of metal atoms, nearly all on metals, r²SCAN+rVV10's median error is 26% (0.53 eV; always guessing the measured median gives 15%), and it binds too strongly in 21. That misses our mark of 10%.", "A harder search from other starts, begun on another potential, was made for 24 random cases of this sort. It changed none of 31 barriers by over 0.03 eV, and 2 more had a value in only one of the searches. Rearranged structures are only met by chance, and it met one over 0.1 eV below the usual search's lowest in 1 of those cases. In one its lowest site was 1.6 eV (20%) higher.", "In 15 random cases on flat metals, two more layers with a finer k-mesh and more vacuum changed barriers by a mean of 0.01 eV (2% of their mean size) and at most 0.03 eV, and adsorption energies by a mean of 0.04 eV (1% or less of their mean size) and at most 0.14 eV. In 1 case the larger cell gave no barrier. In one more the two cells' lowest sites were unlike structures, 2.8 eV apart.", "In 11 random cases on flat metals, a wider cell changed barriers by a mean of 0.01 eV (3% of their mean size) and at most 0.07 eV, and adsorption energies by a mean of 0.04 eV (1% of their mean size) and at most 0.11 eV. In one more the two cells' lowest sites were unlike structures, 1.1 eV apart."], "meanings": "An adsorption energy is from the clean slab and the free atom, and is negative where the atom binds. A barrier for hopping is the highest saddle on the lowest route that was found from the adatom's lowest site to a copy of it, less that site's energy. A structure counts as rearranged, and not as a site, if an atom of the slab has left its place, or if the adatom lies over 2 Å below where it would touch the slab from above (by covalent radii).", "doubts": ["Some of these results are doubtful; see the notes after them."], "energies_eV": {"barrier for hopping, in the easiest direction": {"PBEsol": 1.364, "r²SCAN+rVV10": 0.674, "RPBE": 0.998}, "adsorption energy": {"PBEsol": -5.753, "r²SCAN+rVV10": -4.396, "RPBE": -4.076}}, "not_found": ["PBEsol has no barrier for hopping in any other direction, as it didn't converge on a saddle at the top of the path.", "The barrier for exchange with a surface atom isn't given in PBEsol, r²SCAN+rVV10 and RPBE, as PBEsol's lowest route slides a whole endless row of the surface, which only so small a cell allows. That route's top lies 0.83, 0.72 and 0.77 eV above the site."], "agreement_between_methods": ["The barrier for hopping spans 0.690 eV among these 3 methods, or 68% of their mean size.", "The adsorption energy spans 1.677 eV among these 3 methods, or 35% of their mean size.", "They agree on the sign of each energy that more than one of them gives."], "rates_per_second": {"about": "At 25, 100, 250 and 400 °C, for crossing one copy of that saddle from the site that its barrier counts from, by transition-state theory with no tunnelling or recrossing. Every method takes PBEsol's prefactors, which treat the adatom alone, on a held slab, as a quantum harmonic oscillator. The prefactors haven't been checked against measurements, and an error of 0.1 eV in a barrier changes a rate 49-fold at 25 °C and 5.6-fold at 400 °C.", "hopping, in the easiest direction": {"prefactor": "4.5e12, 4.4e12, 4.4e12, 4.4e12 (from vibrations of 3.6, 3.8 and 6.6 THz at the site, and 3.5 and 5.7 THz across the saddle)", "PBEsol": "3.9e-11, 1.7e-6, 3.2e-1, 2.7e2", "r²SCAN+rVV10": "1.8e1, 3.5e3, 1.4e6, 3.9e7", "RPBE": "6.0e-5, 1.5e-1, 1.1e3, 1.5e5", "fastest_over_slowest": "4.6e11, 2.1e9, 4.4e6, 1.5e5"}}, "routes_in_PBEsol": {"barrier for hopping, in the easiest direction": "On the corrected potential the route has 2 moves, of 2.0 and 3.0 Å, and advances by (0.0, 5.0) Å."}, "sites_and_saddles_in_PBEsol": {"lowest site": {"place": "0.3 Å from a fourfold hollow", "nearest_neighbours_A": "1 Cr at 2.00", "height_over_the_clean_slab's_outermost_atom_A": 1.34, "most_displaced_atom_of_the_slab": "Cu, by 0.10 Å", "adatom's_Bader_charge_e": -0.23, "adatom's_Hirshfeld_moment_muB_along_the_top_layer's": 0.31, "change_in_the_work_function_eV": -0.19, "atoms_around_the_adatom_A": "Ru 0.00 0.00 0.00; Cr -1.03 -1.02 -1.38; Cu 1.55 -1.08 -1.55; Cu -1.10 1.55 -1.54; Cu 1.48 1.50 -1.47; Cu 0.22 0.24 -3.29; Cu -1.05 -3.50 -1.57; Cu -3.51 -1.02 -1.58; Cu 0.23 -2.27 -3.30; Cu -2.29 0.24 -3.30; Cu 1.48 -3.57 -1.54; Cu -3.59 1.50 -1.54"}, "saddle of the hop in the easiest direction": {"energy_over_the_lowest_site_eV": 1.364, "place": "0.4 Å from a bridge", "nearest_neighbours_A": "1 Cu at 2.30, 1 Cu at 2.39, 2 Cr at 2.62", "height_over_the_clean_slab's_outermost_atom_A": 1.45, "most_displaced_atom_of_the_slab": "Cu, by 0.44 Å", "adatom's_Bader_charge_e": -0.31, "adatom's_Hirshfeld_moment_muB_along_the_top_layer's": 1.44, "change_in_the_work_function_eV": -0.17, "adatom's_rough_share_of_the_motion_along_the_path": 0.91, "atoms_around_the_adatom_A": "Ru 0.00 0.00 0.00; Cu -1.05 0.00 -2.05; Cu 1.72 0.00 -1.65; Cr -0.70 -2.23 -1.18; Cr -0.70 2.24 -1.18; Cu 1.75 2.50 -1.63; Cu 1.75 -2.51 -1.63; Cu 0.45 1.29 -3.44; Cu 0.45 -1.30 -3.44; Cu -3.42 0.00 -1.65"}, "saddle of the exchange, whose barrier isn't given": {"nearest_neighbours_A": "1 Cr at 1.96", "height_over_the_clean_slab's_outermost_atom_A": 0.82, "most_displaced_atom_of_the_slab": "Cr, by 2.10 Å, with its neighbours 1 Ru at 1.96 Å", "adatom's_Bader_charge_e": -0.28, "adatom's_Hirshfeld_moment_muB_along_the_top_layer's": 0.26, "change_in_the_work_function_eV": -0.1, "adatom's_rough_share_of_the_motion_along_the_path": 0.55, "atoms_around_the_adatom_A": "Ru 0.00 0.00 0.00; Cr 1.95 0.04 0.22; Cu -1.82 -1.18 -1.04; Cu -1.60 1.61 -1.02; Cu 0.92 2.25 -0.77; Cu 0.94 -2.31 -0.70; Cu -0.37 0.26 -2.64; Cu 2.06 0.24 -2.62; Cu -0.37 -2.25 -2.79; Cu 3.50 -1.17 -1.06; Cu 3.38 1.56 -1.04; Cu -1.38 -3.57 -1.01; Cu -0.36 2.83 -2.76; Cu -2.90 0.26 -2.76"}, "end of the exchange": {"nearest_neighbours_A": "1 Cr at 2.11", "height_over_the_clean_slab's_outermost_atom_A": -0.09, "most_displaced_atom_of_the_slab": "Cr, by 2.06 Å, with its neighbours 1 Ru at 2.11 Å", "place": "in the place of the atom that it pushed out", "adatom's_Bader_charge_e": -0.29, "adatom's_Hirshfeld_moment_muB_along_the_top_layer's": 0.41, "change_in_the_work_function_eV": -0.32, "atoms_around_the_adatom_A": "Ru 0.00 0.00 0.00; Cr 1.05 -1.03 1.52; Cu -2.49 0.00 -0.12; Cu -0.01 2.49 -0.12; Cu -0.05 -2.56 -0.13; Cu 2.57 0.05 -0.11; Cu 1.25 -1.25 -1.87; Cu 1.26 1.28 -1.88; Cu -1.28 -1.26 -1.88; Cu -1.29 1.28 -1.89; Cu 2.51 -2.51 -0.04; Cu -2.54 2.53 -0.10; Cu 2.51 2.56 -0.10; Cu -2.55 -2.52 -0.10; Cu -0.01 0.01 -3.65"}, "other site 1": {"energy_over_the_lowest_site_eV": 0.0, "place": "0.3 Å from a fourfold hollow", "nearest_neighbours_A": "1 Cr at 2.00", "height_over_the_clean_slab's_outermost_atom_A": 1.34, "most_displaced_atom_of_the_slab": "Cu, by 0.10 Å", "adatom's_Bader_charge_e": -0.23, "adatom's_Hirshfeld_moment_muB_along_the_top_layer's": 0.31, "change_in_the_work_function_eV": -0.19, "atoms_around_the_adatom_A": "Ru 0.00 0.00 0.00; Cr -1.03 -1.02 -1.38; Cu 1.55 -1.08 -1.55; Cu -1.10 1.55 -1.54; Cu 1.48 1.50 -1.47; Cu 0.22 0.24 -3.29; Cu -1.05 -3.50 -1.57; Cu -3.51 -1.02 -1.58; Cu 0.23 -2.27 -3.30; Cu -2.29 0.24 -3.30; Cu 1.48 -3.57 -1.54; Cu -3.59 1.50 -1.54"}}, "clean_surface": {"work_function_eV": {"PBEsol": 4.46, "r²SCAN+rVV10": 4.4, "RPBE": 4.14}, "top_layer's_d_band_centre_from_the_Fermi_level_eV": {"PBEsol": {"Cr": 0.44, "Cu": -2.53}}, "largest_Hirshfeld_moment_of_an_atom_muB": {"PBEsol": 3.77, "r²SCAN+rVV10": 4.05, "RPBE": 3.98}}, "free_atom": {"moment_muB": {"PBEsol": 4.0, "r²SCAN+rVV10": 4.0, "RPBE": 4.0}}, "notes_on_the_results": {"doubts": ["PBEsol converged on a lower saddle than the one given, which the search's last paths don't include, so it may have missed a lower route.", "PBEsol converged on a lower minimum than the one given, which the search's last paths don't include, so it may have missed a lower site.", "The methods give the adatom unlike spins at its lowest site, with 0.3 μB in PBEsol, 1.7 μB in r²SCAN+rVV10 and 0.6 μB in RPBE."]}, "run_times": ["r²SCAN+rVV10 relaxation of a bulk metal in the DFT code (1 atoms): 8 s on 8 vCPUs (AMD EPYC).", "r²SCAN+rVV10 relaxation of a clean slab (80 atoms): 1,005 s on 16 vCPUs (AMD EPYC).", "PBEsol relaxation of a bulk metal in the DFT code (1 atoms): 7 s on 8 vCPUs (AMD EPYC).", "PBEsol relaxation of a clean slab, 2 runs (80 atoms): 87 to 906 s each on 16 vCPUs (Intel Xeon).", "search for sites and paths on the learned potential PET-OMat-S v1.0.0 (81 atoms): 311 s on 8 vCPUs (AMD EPYC).", "PBEsol single points that steer the search in the DFT code, 16 runs (81 atoms): 235 to 775 s each on 16 vCPUs (AMD EPYC, AMD EPYC 9755, Intel Xeon, Intel Xeon 6975P-C).", "search for sites and paths on the learned potential PET-OMat-S v1.0.0, corrected to the DFT points so far, 8 runs (81 atoms): 220 to 457 s each on 8 vCPUs (AMD EPYC).", "PBEsol points that settle a minimum, and its search for lower states, in the DFT code, 6 runs (81 atoms): 771 to 4,054 s each on 16 vCPUs (Intel Xeon, Intel Xeon 6975P-C).", "PBEsol points that settle a saddle, and its search for lower states, in the DFT code, 9 runs (81 atoms): 393 to 4,359 s each on 16 vCPUs (AMD EPYC, Intel Xeon).", "PBEsol single point of a clean slab, with the search for lower states, in the DFT code (80 atoms): 1,158 s on 16 vCPUs (AMD EPYC).", "PBEsol states of a free atom in the DFT code (1 atoms): 14 s on 8 vCPUs (AMD EPYC).", "PBEsol single points for the adatom's vibrations in the DFT code, 2 runs (81 atoms): 467 to 643 s each on 16 vCPUs (Intel Xeon, Intel Xeon 6975P-C).", "r²SCAN+rVV10 single point of a clean slab, with the search for lower states, in the DFT code (80 atoms): 1,467 s on 16 vCPUs (Intel Xeon).", "r²SCAN+rVV10 states of a free atom in the DFT code (1 atoms): 43 s on 8 vCPUs (AMD EPYC).", "r²SCAN+rVV10 points that settle a minimum, and its search for lower states, in the DFT code, 2 runs (81 atoms): 1,960 to 2,782 s each on 16 vCPUs (AMD EPYC, Intel Xeon).", "r²SCAN+rVV10 points that settle a saddle, and its search for lower states, in the DFT code, 2 runs (81 atoms): 2,467 to 3,142 s each on 16 vCPUs (AMD EPYC, AMD EPYC 9755).", "RPBE relaxation of a bulk metal in the DFT code (1 atoms): 6 s on 8 vCPUs (AMD EPYC).", "RPBE relaxation of a clean slab, 2 runs (80 atoms): 49 to 992 s each on 16 vCPUs (AMD EPYC).", "RPBE single point of a clean slab, with the search for lower states, in the DFT code (80 atoms): 1,362 s on 16 vCPUs (Intel Xeon).", "RPBE states of a free atom in the DFT code (1 atoms): 16 s on 8 vCPUs (AMD EPYC).", "RPBE points that settle a minimum, and its search for lower states, in the DFT code, 2 runs (81 atoms): 1,594 to 3,006 s each on 16 vCPUs (Intel Xeon).", "RPBE points that settle a saddle, and its search for lower states, in the DFT code, 2 runs (81 atoms): 3,108 to 3,455 s each on 16 vCPUs (Intel Xeon)."]}